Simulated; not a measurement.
{"formula": "CsRuTeO6", "space_group": "Imma", "property": "refractive index and optical absorption", "method": {"name": "r²SCAN by independent particles, moved to HSE06's gap, without excitons, local fields, phonons or spin–orbit coupling", "program": "dft", "known_error": "We have no test on magnets, and in our tests on 54 other crystals with direct gaps over 1.2 eV, it missed the refractive index measured below the gap by 3% on average."}, "notes": ["Spin–orbit coupling, which is left out, may change the gap and this spectrum.", "The onsets share the error of HSE06's gap. In our one test on a magnet of a 4d or 5d metal HSE06's gap was about 2 eV wider than the measured one, and in 44 magnetic insulators of 3d metals it missed by 0.7 eV on average.", "The remaining notes are on the crystal's structure and ground state.", "The magnetic orders were compared without spin–orbit coupling, which is strong on Ru, and can change which is lowest.", "r²SCAN can choose the wrong magnetic order, or give one to a crystal that really has none."], "caution": "Some of these results are doubtful; see the notes after them.", "values": {"refractive_index_at_long_wavelengths": 2.37, "electronic_permittivity": 5.64, "refractive_index_at_589_nm": 2.77, "refractive_index_at_589_nm_by_polarisation": {"along a": 3.31, "along b": 2.37, "along c": 2.54}, "birefringence_at_long_wavelengths": 0.468, "birefringence_at_589_nm": 0.938, "abbe_number": null, "onset_of_direct_absorption_at_1_per_μm_eV": 2.25, "onset_above_band_gap_eV": 0.16, "onset_of_direct_absorption_at_10_per_μm_eV": 2.45, "direct_absorption_at_589_nm_per_μm": 0, "efficiency_of_an_ideal_solar_cell_0.5_μm_thick_by_direct_absorption_percent": 16.2}, "structure": {"cell": {"a": 7.169, "b": 7.221, "c": 10.174}, "sites": [["Cs", "4e", 0, 0.25, 0.6182], ["Ru", "4c", 0.25, 0.25, 0.25], ["Te", "4a", 0, 0, 0], ["O", "4e", 0, 0.25, 0.3056], ["O", "4e", 0, 0.25, 0.9272], ["O", "16j", 0.1962, 0.0555, 0.1214]], "relaxed_in": "r²SCAN", "starting_structure": "a guess, made by putting other elements into another crystal's structure, and relaxing or resizing it with learned potentials"}, "ground_state": {"method": "r²SCAN", "program": "dft", "energy_above_hull_meV_per_atom": 0, "magnetic_order": "antiferromagnetic"}, "notes_on_the_results": {"notes": ["Every transition is moved up by 1.15 eV, which makes the least direct gap 2.18 eV, as in HSE06. The band gap in HSE06 is 2.09 eV, and without phonons nothing is absorbed between the two.", "The transition across r²SCAN's least direct gap is forbidden or nearly so: its Kane energy 2|p|²/m is under 0.01 eV. The first transition at that point whose mean Kane energy is 1 eV or more lies 1.74 eV higher.", "The polarisations' onsets lie close together: their spread, from where one reaches 1 per μm to where all do, is 0.05 eV.", "Up to 9 eV, the mean ε₂, smoothed by 0.1 eV, has peaks of 7.9 at 2.8 eV, 6.5 at 4.1 eV, 3.7 at 5.7 eV and 2.9 at 8.4 eV.", "The mean index rises by 0.4581 from 656 to 486 nm, for an Abbe number of 3.9, which doesn't count, since the crystal absorbs at or near those wavelengths.", "Sunlight (AM1.5G) offers 12.7 mA/cm² above the band gap of 2.09 eV, of which a film 500 nm thick on a mirror, with no reflection at its front, absorbs 9.9 by direct transitions. With only the radiative loss of a perfect absorber with that gap, a film's efficiency would be 16.2%. That is as uncertain as the absorption near the edge.", "The shift exceeds the gap that it corrects, so the strength of the absorption near the edge is uncertain. Where that absorption is strong, the index is uncertain too, even at long wavelengths. In a magnet one shift for all transitions is crude, and those within an ion's own shell, which colour many such crystals, are missing. If p, d or f levels of Te form a band edge, spin–orbit coupling mixes them, which can brighten a weak or forbidden transition, though not one that parity forbids.", "The remaining notes are on the crystal's structure and ground state.", "Without a U, the gap in r²SCAN of a compound with moments on an open d shell can be several times too narrow."]}, "run_times": {"this_property": ["HSE06 single point with band energies (36 atoms, 18 k-points, bands at 8 k-points, spin-polarised): 67 s on 32 vCPUs (AMD EPYC).", "r²SCAN single point with independent-particle optics (36 atoms, 72 k-points, 36-point k-mesh for the optics, 285 bands, k·p interpolation between the k-points, spin-polarised): 2.4 min on 16 vCPUs (Intel Xeon).", "r²SCAN single point with independent-particle optics (36 atoms, 72 k-points, 1 k-point for the optics, 67 empty bands, spin-polarised): 75 s on 16 vCPUs (Intel Xeon).", "Together these used 95 vCPU-minutes."]}}